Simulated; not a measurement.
{"formula": "YbPd", "space_group": "Pm-3m", "property": "plasma frequency and Fermi velocity", "method": {"name": "r²SCAN", "program": "The DFT code and BoltzTraP2 26.3.1", "known_error": "In our tests on 28 metals, its plasma frequencies missed the measured ones by 13% in the median and were mostly too high, most of all in the magnets Fe and FeSn, at 1.7 and 2.6 times the measured."}, "notes": ["BoltzTraP2 interpolated the bands from 1485 irreducible k-points. The sums over the Fermi surface are at 300 K, without spin–orbit coupling, averaged over magnetic domains. The plasma frequency is Drude's, unscreened. All electrons are taken to have one mean free path λ, which isn't calculated. Correlations that make electrons heavier are left out.", "These are the figures of the magnetic order that is given, and can change much with that order.", "The remaining notes are on the crystal's structure and ground state.", "A real form can lie above another if it is made at high pressure or temperature. DFT can also misrank two forms, as r²SCAN puts rutile above anatase, and hcp Co above bcc.", "r²SCAN binds trivalent Yb too weakly, by about 0.6 eV for each Yb atom beyond its usual error, and divalent YbCl₂ by 0.4, in our tests against measurement. It also puts Yb's filled 4f levels too high, which narrows the gap of a compound of divalent Yb or closes it."], "caution": "The crystal's structure or ground state is in some doubt; see the notes after the results.", "values": {"plasma_frequency_eV": 3.28, "rms_fermi_velocity_1e5_m_per_s": 1.61, "resistivity_times_mean_free_path_1e-16_ohm_m2": 15.3}, "structure": {"cell": {"a": 3.466}, "sites": [["Yb", "1a", 0, 0, 0], ["Pd", "1b", 0.5, 0.5, 0.5]], "relaxed_in": "r²SCAN", "starting_structure": "a measured one from the Crystallography Open Database"}, "ground_state": {"method": "r²SCAN", "program": "dft", "energy_above_hull_meV_per_atom": 16, "magnetic_order": "antiferromagnetic", "kind_of_order_is_decided_in_this_method": false}, "notes_on_the_results": {"notes": ["On their own k-mesh, these sums have 3.30 states per eV and atom at the Fermi level.", "The remaining notes are on the crystal's structure and ground state.", "The crystal lies 16 meV per atom above another structure of this formula, one built by analogy with a form of YPd, in space group Cmcm.", "The magnetic order is undecided, since the lowest states are too close to rank with confidence. DFT often gives a metal weak moments that the real one lacks, so this one's may not be real.", "Spin–orbit coupling takes the ground state's density of states at the Fermi level from 2.22 to 4.00 per eV per atom. So large a change may come from a sharp peak, and is then unreliable.", "Spin–orbit coupling takes the ground state's largest spin moment from 0.32 to 0.21 μB."]}, "run_times": {"this_property": ["r²SCAN single point with band energies, 9 runs (4 atoms, 2,662 k-points, spin-polarised): from 28 s (bands at 231 k-points) to 43 s (bands at 495 k-points) on 16 vCPUs (AMD EPYC), summing to 5.4 min.", "BoltzTraP2, band interpolation and Boltzmann transport, 4 runs (4 atoms, 18 bands): from 26 s (100 irreducible k-points) to 50 s (1,485 irreducible k-points) on 4 vCPUs (AMD EPYC), summing to 2.3 min.", "Together these used 96 vCPU-minutes."]}}